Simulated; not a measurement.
{"formula": "C9H15NO4", "space_group": "P-1", "property": "refractive index and optical absorption", "method": {"name": "r²SCAN+rVV10 by independent particles, moved to HSE06's gap, without excitons, local fields, phonons or spin–orbit coupling", "program": "dft", "known_error": "In our tests on three crystals of molecules or rare-gas atoms the refractive index was 6 to 9% too high, partly because their relaxed cells are denser than the measured ones."}, "notes": ["Local fields, which are strong in a molecule or a molecular ion, would lower the index most along its bonds, and can halve the birefringence, though they hardly changed a carbonate's.", "The onsets rest on HSE06's gap, which is too narrow in such crystals, and leave out excitons, which lower a real edge and so take back much of that error, or reverse it. In our two tests, that gap lay 0.3 and 0.4 eV above the measured edge of absorption.", "The remaining notes are on the crystal's structure and ground state.", "In a crystal of molecules, the gap in r²SCAN+rVV10 was typically 35 to 45% narrower than by G₀W₀ in our tests."], "caution": "Some of these results are doubtful; see the notes after them.", "structure": {"cell": {"a": 6.215, "b": 8.517, "c": 9.077, "alpha": 100.28, "beta": 100.17, "gamma": 92.9}, "sites": [["C", "2i", 0.0207, 0.3441, 0.2921], ["C", "2i", 0.0999, 0.2231, 0.3705], ["C", "2i", 0.1207, 0.6946, 0.8505], ["C", "2i", 0.1056, 0.5139, 0.3481], ["C", "2i", 0.2004, 0.9498, 0.7892], ["C", "2i", 0.2328, 0.1207, 0.8752], ["C", "2i", 0.2896, 0.7533, 0.2881], ["C", "2i", 0.3756, 0.9079, 0.6953], ["C", "2i", 0.4293, 0.4931, 0.2195], ["H", "2i", -0.0251, 0.5938, 0.3596], ["H", "2i", 0.1014, 0.1444, 0.9393], ["H", "2i", 0.1289, 0.5593, 0.1351], ["H", "2i", 0.1491, 0.8113, 0.3212], ["H", "2i", 0.2317, 0.2015, 0.7943], ["H", "2i", 0.2173, 0.5288, 0.4577], ["H", "2i", 0.352, 0.7826, 0.6388], ["H", "2i", 0.367, 0.9827, 0.609], ["H", "2i", 0.3909, 0.1402, 0.9532], ["H", "2i", 0.3326, 0.797, 0.1908], ["H", "2i", 0.3818, 0.3652, 0.1852], ["H", "2i", 0.4282, 0.7737, 0.3829], ["H", "2i", 0.5377, 0.9297, 0.7685], ["H", "2i", 0.4539, 0.4804, 0.6728], ["H", "2i", 0.4995, 0.5365, 0.1314], ["O", "2i", 0.0111, 0.0691, 0.3075], ["O", "2i", 0.1687, 0.5987, 0.937], ["O", "2i", 0.2054, 0.85, 0.9026], ["O", "2i", 0.2436, 0.2403, 0.4857], ["N", "2i", 0.2315, 0.5781, 0.2403]], "relaxed_in": "r²SCAN+rVV10", "starting_structure": "a measured one from the Crystallography Open Database"}, "values": {"refractive_index_at_long_wavelengths": 1.64, "electronic_permittivity": 2.7, "refractive_index_at_589_nm": 1.67, "refractive_index_at_589_nm_by_polarisation": {"at 34° from a": 1.54, "at 30° from b": 1.66, "at 39° from c": 1.79}, "birefringence_at_long_wavelengths": 0.213, "birefringence_at_589_nm": 0.244, "abbe_number": 37, "onset_of_direct_absorption_at_1_per_μm_eV": 5.15, "onset_above_band_gap_eV": 0.01, "onset_of_direct_absorption_at_10_per_μm_eV": 5.15, "direct_absorption_at_589_nm_per_μm": 0, "efficiency_of_an_ideal_solar_cell_0.5_μm_thick_by_direct_absorption_percent": 0.0}, "ground_state": {"method": "r²SCAN+rVV10", "program": "dft", "energy_above_hull_meV_per_atom": 152, "magnetic_order": "none"}, "notes_on_the_results": {"notes": ["Every transition is moved up by 0.89 eV, which makes the least direct gap 5.15 eV, as in HSE06. That is also its band gap, to within 0.02 eV.", "The transition across r²SCAN+rVV10's least direct gap, at Γ, is allowed: its Kane energy 2|p|²/m is 1.62 eV, as a mean over polarisations.", "Some polarisation reaches 1 per μm at 5.15 eV, but from 5.69 to 6.15 eV none does, and only at 6.99 eV do they all. The first polarisation lies at 37° from c and the last at 30° from a, 88° apart. In between, the strongest absorption falls back to 0.00 per μm, at 5.69 eV.", "Up to 12 eV, the mean ε₂, smoothed by 0.1 eV, has peaks of 4.5 at 5.3 eV and 1.6 at 7.3 eV.", "A weaker band lies below the main absorption, and the onset at 1 per μm may be either's.", "The remaining notes are on the crystal's structure and ground state.", "Its volume ends 9% smaller and its cell's a ends 8% shorter than in the measured structure from which it began. The calculation leaves out thermal and zero-point expansion."]}, "run_times": {"this_property": ["HSE06 single point with band energies (58 atoms, 12 k-points, bands at 7 k-points): 50 s on 16 vCPUs (Intel Xeon).", "r²SCAN+rVV10 single point with independent-particle optics (58 atoms, 45 k-points, 204 bands, k·p interpolation between the k-points): 49 s on 16 vCPUs (Intel Xeon).", "r²SCAN+rVV10 single point with independent-particle optics (58 atoms, 45 k-points, 1 k-point for the optics, 82 empty bands): 42 s on 16 vCPUs (Intel Xeon).", "Together these used 38 vCPU-minutes."]}}